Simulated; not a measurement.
{"film": "hydrogenated amorphous silicon carbide (SiC:H) with 42% H", "guest": "La", "charge": "+1", "method": "Plane-wave PAW DFT in our DFT code, at Γ, in fixed periodic cells with one added atom of the guest. Many starts were proposed by a learned potential, and r²SCAN found every structure here, with a cutoff of 330 eV, coarse grids and a held total spin. Energies are single points at those structures, with a free spin and the program's search for lower electronic states, in r²SCAN, r²SCAN+rVV10 and PBEsol at 570 eV, and in HSE06 and DD-PBE0 at 510 eV. (The cutoffs are smooth, and the program's warnings quote their upper ends, 10% higher.) Another method may prefer another site, spin or path than r²SCAN's. DD-PBE0 is PBE0 with 1/ε∞ of exact exchange, here 0.24. A full shell with a wide gap was tested for a magnetic state only in r²SCAN. There is no spin–orbit coupling, and no thermal or zero-point term. A cell's highest filled and lowest empty Kohn–Sham levels are given where they lie at the guest, shifted for its images, which can put them outside the gap.", "cells": "The film is modelled by 5 periodic cells, with no surface, which were chosen from 12 for a low energy and a wide gap. Each was built from chosen groups, with no dangling bond, by Wooten, Winer and Weaire's bond switching on our own rough springs, at a chosen 1.95 g/cm³, so its chemistry is assumed, and a deposited film has more defects. The learned potential PET-MAD-S 1.6 then relaxed each, with or without a brief anneal, and kept whichever of 70 or more local disturbances lowered it, and r²SCAN+rVV10 relaxed it to zero stress. This record uses 3 of them.", "check_against_measurements": "This film and charge haven't been checked. In the method's main check, which it missed, singly charged ions' barriers in SiO₂ and As₂Se₃ were about a quarter too low. Six looser comparisons were from 56% too low to 31% too high, and four disputed or doubtful measurements were missed by factors of 2 to 9.", "known_errors": "Cells' barriers scatter by a median 21% of their mean. A missed chain leaves a barrier too high, and a missed site too low. Searched twice as hard from another seed, 11 barriers under 2.8 eV moved by a mean of 7% (37% at worst). Higher ones are usually too high: 11 moved by a mean of 12% (39% at worst), mostly downwards. The RPA, at r²SCAN's structures, differed from 113 full shells' barriers by a mean of 4%, and VASP's r²SCAN from 14 barriers by 1%. In cells four times as large, 9 barriers at charge +1 moved by a mean of 1.4%, and 3 other saddles weren't found again. Real films have rarer and deeper traps, and other defects, than a few small cells do.", "film_alone": {"atoms_in_a_cell": {"Si": 40, "C": 44, "H": 60}, "density_g_per_cm3": 1.98, "r²SCAN_permittivity_at_Γ_as_a_median_of_three_cells": {"static": 5.76, "optical": 4.25}, "gap_at_Γ_eV": {"r²SCAN": 3.09, "r²SCAN+rVV10": 3.06, "PBEsol": 2.67, "HSE06": 3.7, "DD-PBE0": 4.37}}, "definitions": "A cell's barrier is the highest top on the lowest chain of hops found that takes the guest from its lowest site to a site at least 10 Å away, and counts from the lowest site. The search, in r²SCAN, pulled the guest from the low sites in many directions, ran elastic bands between some of them, converged the saddles that mattered, and relaxed to both sides of each. The other methods were run only at the first site and r²SCAN's one or two highest tops, so they can miss their own highest. It's that atom's own barrier, with no field and no other defect. The charge is the whole cell's, and the barrier has no correction for its images. The film's strain energy is that of its atoms as they stand, with the guest taken away, over the untouched film. Its lasting change compares the last site with the first, each emptied and relaxed. Two of the film's atoms count as bonded up to 0.33 Å over their covalent radii's sum, unless both are Si, Ge, B or P and they share two or more N, O or C neighbours. A bond is listed as broken or made only if their distance also changes by over 0.5 Å, and a metal's contacts with metals, Si or Ge aren't listed.", "this_charge's_mean_energy_over_the_stablest_at_mid-gap_eV": {"r²SCAN": 0.0, "HSE06": 0.0}, "mean_barrier_eV": {"r²SCAN": 2.96, "r²SCAN+rVV10": 2.95, "PBEsol": 2.49, "HSE06": 2.89, "DD-PBE0": 2.9}, "methods_spread_percent_of_r²SCAN's": 16, "methods_agree_on_the_cells'_order": true, "rates": {"about": "log₁₀ of the rate a second of such a move, from each method's mean barrier, with an assumed prefactor of 10¹³ a second, no field, and the film and the charge unchanged. An error of 0.2 eV is 1.5 powers of ten at 400 °C.", "100 °C": {"r²SCAN": -27.0, "r²SCAN+rVV10": -26.8, "PBEsol": -20.6, "HSE06": -26.0, "DD-PBE0": -26.2, "r²SCAN's_slowest_and_fastest_cells": [-28.3, -25.6]}, "400 °C": {"r²SCAN": -9.2, "r²SCAN+rVV10": -9.1, "PBEsol": -5.6, "HSE06": -8.6, "DD-PBE0": -8.7, "r²SCAN's_slowest_and_fastest_cells": [-9.9, -8.4]}}, "by_cell": {"cell 1": {"search": "9 paths that a learned potential proposed, 301 pulls (103 of them drawing together atoms of the film that had lost a bond) and 3 bands met 131 sites and 47 converged saddles, in 12,685 force calls, of which the last 7,210 gained little or nothing.", "barrier_eV": {"r²SCAN": 2.86, "r²SCAN+rVV10": 2.85, "PBEsol": 2.27, "HSE06": 2.71, "DD-PBE0": 2.73}, "r²SCAN": {"lowest_site": {"film's_bonds_changed": {"broken": {"Si–C": 3, "Si–H": 1}, "made": {"Si–C": 2}}, "neighbours_Å": "H 2.06, H 2.42, H 2.49, C 2.52, H 2.58, H 2.58, H 2.73, H 2.84", "cell's_moment_μB": 0, "lowest_empty_level": {"over_the_film's_valence_edge_eV": 1.85, "share_on_the_guest": 0.5}, "film's_strain_energy_eV": 4.02, "atoms_within_3.6_Å_of_the_guest_xyz": "H 0.55 1.96 -0.29; H 0.91 -2.17 -0.59; H -0.66 2.15 1.06; C -1.44 -1.58 -1.34; H 2.31 0.51 1.02; H 0.74 -0.09 -2.47; H -0.69 -1.47 2.19; H 1.55 1.37 -1.80; H -1.53 1.53 -1.84; C 1.68 0.47 -2.42; C -1.66 1.99 1.52; Si -0.35 -3.00 -0.95; C -1.67 -1.12 2.56; Si -2.97 -1.45 -0.34; H 0.32 -1.49 -2.97; C -2.17 2.34 -1.47; Si -1.90 0.74 2.90; H 2.76 -2.27 0.25; Si -2.99 1.97 0.16"}, "highest_top": {"distance_from_the_lowest_site_Å": 6.3, "film's_bonds_changed_since_then": "none", "neighbours_Å": "H 2.07, H 2.19, H 2.23, H 2.32, H 2.51, C 2.60, H 2.62, Si 2.84, H 2.92, C 3.02", "cell's_moment_μB": 0, "lowest_empty_level": {"over_the_film's_valence_edge_eV": 1.54, "share_on_the_guest": 0.33}, "film's_strain_energy_eV": 5.58, "atoms_within_3.6_Å_of_the_guest_xyz": "H -1.29 1.61 0.18; H 0.61 0.47 -2.05; H -0.67 1.25 1.72; H 0.52 2.18 -0.58; H -2.48 0.19 0.31; C -0.35 -1.36 2.19; H 0.84 2.18 1.18; C 1.29 2.29 0.20; C 0.07 -0.24 -2.68; H -1.95 1.17 -1.65; Si -1.56 -2.16 0.98; Si -0.09 0.41 2.84; H 2.90 0.13 0.28; C -2.81 -0.87 0.41; C -0.80 -2.86 -0.58; H -0.69 2.40 -1.90; Si -0.80 -1.97 -2.39; Si 2.98 1.57 -0.19; Si -1.74 0.42 -2.92; H 2.34 0.64 2.47"}, "hops": [{"top_eV": 1.65, "neighbours_at_the_top_Å": "H 2.01, H 2.13, H 2.20, H 2.46, H 2.48, H 2.86", "next_site_eV": 1.11, "neighbours_there_Å": "H 2.06, H 2.17, H 2.35, H 2.42, H 2.49, H 2.54, H 2.54, H 2.61, H 2.63, H 2.65", "guest_moves_Å": 4.1, "film's_largest_move_Å": 4.1}, {"top_eV": 2.86, "neighbours_at_the_top_Å": "H 2.07, H 2.19, H 2.23, H 2.32, H 2.51, C 2.60, H 2.62, Si 2.84, H 2.92, C 3.02", "next_site_eV": 0.94, "neighbours_there_Å": "H 2.05, H 2.43, H 2.44, C 2.64, C 2.65, H 2.83, H 2.95", "guest_moves_Å": 4.7, "film's_largest_move_Å": 5.1, "lesser_sites_passed": 1}, {"top_eV": 2.01, "neighbours_at_the_top_Å": "H 2.00, H 2.28, H 2.41, H 2.45, H 2.50, H 2.53, H 2.58", "next_site_eV": 1.98, "neighbours_there_Å": "H 2.00, H 2.35, H 2.37, H 2.44, H 2.46, H 2.47, H 2.50, H 2.83", "guest_moves_Å": 2.3, "film's_largest_move_Å": 2.3}], "film's_bonds_changed_at_the_end": "none", "lasting_change_in_the_film_eV": -0.57}}, "cell 2": {"search": "12 paths that a learned potential proposed, 460 pulls (157 of them drawing together atoms of the film that had lost a bond) and 12 bands met 233 sites and 85 converged saddles, in 25,652 force calls, of which the last 7,740 gained little or nothing.", "barrier_eV": {"r²SCAN": 2.97, "r²SCAN+rVV10": 2.97, "PBEsol": 2.54, "HSE06": 2.88, "DD-PBE0": 2.88}, "r²SCAN": {"lowest_site": {"film's_bonds_changed": {"broken": {"Si–C": 3}, "made": {"Si–C": 1}}, "neighbours_Å": "C 2.34, C 2.51, H 2.59, H 2.59, H 2.62, H 2.62, H 2.88", "cell's_moment_μB": 0, "lowest_empty_level": {"over_the_film's_valence_edge_eV": 1.74, "share_on_the_guest": 0.59}, "film's_strain_energy_eV": 3.65, "atoms_within_3.6_Å_of_the_guest_xyz": "C -0.33 1.92 1.30; H -1.23 2.07 0.68; C -2.49 0.06 0.28; H 0.60 -2.33 0.95; H -1.23 0.32 -2.25; H -1.41 -2.20 -0.22; H -0.61 1.98 -1.61; H 2.58 1.27 -0.15; C -1.62 -0.69 -2.43; Si -2.55 -1.36 -0.84; H 1.55 -1.30 -2.32; H -0.77 -1.33 -2.71; H -0.30 -0.48 3.35; H 1.33 3.19 -0.36; H 2.35 -2.31 -1.10; H 1.84 0.52 -2.92; Si 0.76 3.34 1.01; H 2.65 -1.18 2.13"}, "highest_top": {"distance_from_the_lowest_site_Å": 3.8, "film's_bonds_changed_since_then": {"broken": {"Si–C": 2, "Si–H": 1}, "made": {"Si–Si": 1, "Si–C": 3}}, "neighbours_Å": "H 1.96, H 2.35, H 2.35, H 2.45, H 2.50, H 2.52, C 2.80, Si 2.87", "cell's_moment_μB": 0, "lowest_empty_level": {"over_the_film's_valence_edge_eV": 1.68, "share_on_the_guest": 0.38}, "film's_strain_energy_eV": 5.89, "atoms_within_3.6_Å_of_the_guest_xyz": "H -0.65 -0.56 -1.76; H -0.04 1.50 -1.81; H -0.67 -1.60 1.59; H -2.30 -0.08 0.85; H -1.14 2.14 0.56; H 2.32 0.46 0.86; C 2.65 0.30 -0.18; H 2.34 1.17 -0.79; H 1.50 -0.77 -2.19; C 1.20 -2.52 -0.11; Si 2.29 -1.37 -1.05; Si -0.28 -2.92 0.92; C -3.05 -0.42 0.13; H -2.09 0.15 -2.33; H 1.18 2.86 1.54; Si -1.13 2.27 -2.56"}, "hops": [{"top_eV": 2.65, "top_is": "the highest point of a pull or a band, as no saddle converged", "neighbours_at_the_top_Å": "H 2.12, H 2.43, H 2.45, H 2.66, H 2.69, H 2.74, H 2.83, H 2.88, C 2.99, C 3.08", "next_site_eV": 0.24, "neighbours_there_Å": "C 2.39, C 2.44, H 2.49, H 2.50, H 2.50, H 2.69, H 2.73, H 2.89", "guest_moves_Å": 1.5, "film's_largest_move_Å": 1.6, "lesser_sites_passed": 2}, {"top_eV": 2.87, "neighbours_at_the_top_Å": "H 2.10, H 2.50, H 2.58, H 2.60, H 2.75, C 2.79, H 2.87, H 2.89, C 3.14", "next_site_eV": 1.74, "neighbours_there_Å": "H 2.21, H 2.27, H 2.31, H 2.42, C 2.51, H 2.64, C 2.73, H 2.83", "guest_moves_Å": 3.7, "film's_largest_move_Å": 2.1, "lesser_sites_passed": 1}, {"top_eV": 2.97, "neighbours_at_the_top_Å": "H 1.96, H 2.35, H 2.35, H 2.45, H 2.50, H 2.52, C 2.80, Si 2.87", "next_site_eV": 1.84, "neighbours_there_Å": "H 2.09, H 2.27, H 2.31, H 2.37, H 2.52, C 2.77, C 3.13", "guest_moves_Å": 5.4, "film's_largest_move_Å": 5.9, "lesser_sites_passed": 6}, {"top_eV": 2.7, "neighbours_at_the_top_Å": "H 2.13, H 2.29, H 2.32, H 2.39, H 2.61, C 2.78, H 2.85, H 2.86", "next_site_eV": 1.18, "neighbours_there_Å": "H 2.16, H 2.29, H 2.32, H 2.43, H 2.63, C 2.75, H 2.75, H 2.82, Si 3.08", "guest_moves_Å": 0.3, "film's_largest_move_Å": 1.6}, {"top_eV": 2.07, "neighbours_at_the_top_Å": "H 2.18, H 2.30, H 2.31, H 2.59, H 2.62, H 2.76, H 2.81, C 2.83, H 2.84", "next_site_eV": 1.1, "neighbours_there_Å": "H 2.19, H 2.32, H 2.37, H 2.59, H 2.60, C 2.73, H 2.75, Si 2.79", "guest_moves_Å": 0.5, "film's_largest_move_Å": 4.5, "lesser_sites_passed": 1}, {"top_eV": 2.91, "neighbours_at_the_top_Å": "H 2.10, H 2.21, H 2.48, H 2.58, Si 2.64, H 2.89, C 3.19", "next_site_eV": 2.11, "neighbours_there_Å": "H 2.03, H 2.39, H 2.40, H 2.42, H 2.64, H 2.68, H 2.94", "guest_moves_Å": 3.9, "film's_largest_move_Å": 1.9, "lesser_sites_passed": 2}], "film's_bonds_changed_at_the_end": {"broken": {"Si–C": 1}, "made": {"Si–C": 3}}, "lasting_change_in_the_film_eV": -2.61}}, "cell 3": {"search": "15 paths that a learned potential proposed, 190 pulls (46 of them drawing together atoms of the film that had lost a bond) and 6 bands met 169 sites and 75 converged saddles, in 15,078 force calls, of which the last 7,613 gained little or nothing.", "barrier_eV": {"r²SCAN": 3.06, "r²SCAN+rVV10": 3.04, "PBEsol": 2.64, "HSE06": 3.08, "DD-PBE0": 3.09}, "r²SCAN": {"lowest_site": {"film's_bonds_changed": {"broken": {"C–H": 1}}, "neighbours_Å": "H 2.11, H 2.40, C 2.51, H 2.53, H 2.61, H 2.75, H 2.89, Si 3.20", "cell's_moment_μB": 0, "lowest_empty_level": {"over_the_film's_valence_edge_eV": 1.93, "share_on_the_guest": 0.32}, "film's_strain_energy_eV": 4.5, "atoms_within_3.6_Å_of_the_guest_xyz": "H 1.95 -0.74 -0.36; H 0.91 1.41 -1.72; C -2.15 -0.94 -0.89; H -1.33 1.52 -1.52; H -1.55 1.10 1.78; H 0.30 2.53 1.02; H -2.50 0.01 -1.28; H 1.34 -0.64 2.48; C -0.03 3.10 0.13; C 0.46 -0.43 3.11; H 0.60 -2.55 -1.80; H 0.49 -1.20 -2.92; Si -2.78 -1.38 0.76; Si -1.09 -1.44 2.64; H 0.30 0.66 3.16; Si -1.68 2.75 -0.70; H 1.22 -3.12 -0.10; Si 1.32 2.81 -1.27; C 0.06 -2.17 -2.66; H 2.71 2.11 0.49; H 3.18 1.31 -0.95"}, "highest_top": {"distance_from_the_lowest_site_Å": 10.7, "film's_bonds_changed_since_then": {"broken": {"Si–H": 1, "Si–C": 1}, "made": {"Si–H": 1, "C–H": 1}}, "neighbours_Å": "C 2.32, H 2.42, H 2.44, H 2.48, H 2.53, H 2.61, C 2.72, H 2.93, Si 2.95", "cell's_moment_μB": 0, "lowest_empty_level": {"over_the_film's_valence_edge_eV": 1.57, "share_on_the_guest": 0.44}, "film's_strain_energy_eV": 5.41, "atoms_within_3.6_Å_of_the_guest_xyz": "C 1.03 -1.05 1.79; H -2.22 -0.43 0.85; H -1.05 1.09 -1.92; H -0.77 2.34 -0.30; H 1.98 -0.66 1.38; H 0.30 2.21 1.19; H 0.83 0.01 -2.48; C 0.21 -2.63 -0.65; C -2.37 -1.43 0.42; C -0.16 2.87 0.45; H 2.63 -0.51 -1.17; Si -1.60 -2.21 -1.13; Si -0.59 0.18 -3.02; H 1.91 1.94 -1.51; Si 0.86 -2.80 1.15; H 1.06 -0.86 2.85; H -1.66 1.44 2.29; H -2.88 1.20 -0.86; C -1.45 -1.44 -2.89; C 2.93 -1.55 -1.37; H -2.90 1.82 1.07"}, "hops": [{"top_eV": 2.4, "neighbours_at_the_top_Å": "H 2.00, H 2.40, H 2.48, H 2.50, H 2.71, H 2.79, H 2.95, H 2.97", "next_site_eV": 1.98, "neighbours_there_Å": "H 2.05, H 2.32, H 2.34, H 2.39, H 2.44, H 2.60, H 2.67", "guest_moves_Å": 4.4, "film's_largest_move_Å": 1.2}, {"top_eV": 2.66, "neighbours_at_the_top_Å": "H 2.08, H 2.12, H 2.17, H 2.18, H 2.34, H 2.42, H 2.45", "next_site_eV": 2.14, "neighbours_there_Å": "H 2.23, H 2.27, H 2.45, H 2.47, H 2.57, H 2.57, C 2.66, C 2.86, Si 2.88, Si 2.89", "guest_moves_Å": 3.5, "film's_largest_move_Å": 3.6, "lesser_sites_passed": 2}, {"top_eV": 2.49, "top_is": "the highest point of a pull or a band, as no saddle converged", "neighbours_at_the_top_Å": "H 2.23, H 2.25, H 2.26, C 2.44, H 2.49, H 2.52, H 2.68, C 2.79, Si 2.87", "next_site_eV": 2.2, "neighbours_there_Å": "H 2.23, H 2.26, H 2.33, H 2.49, H 2.56, H 2.57, C 2.65, Si 2.88, C 2.89, Si 2.91", "guest_moves_Å": 0.1, "film's_largest_move_Å": 1.6}, {"top_eV": 3.0, "top_is": "the highest point of a pull or a band, as no saddle converged", "neighbours_at_the_top_Å": "H 2.13, H 2.29, H 2.29, H 2.35, H 2.44, H 2.54, Si 2.80, H 2.83", "next_site_eV": 1.42, "neighbours_there_Å": "H 2.06, H 2.27, H 2.30, H 2.40, H 2.48, H 2.49, H 2.66, H 2.71, Si 2.78, H 2.85", "guest_moves_Å": 1.8, "film's_largest_move_Å": 4.1}, {"top_eV": 2.32, "neighbours_at_the_top_Å": "H 2.05, H 2.52, H 2.58, Si 2.66, H 2.84, H 2.98", "next_site_eV": 1.29, "neighbours_there_Å": "H 2.27, H 2.37, H 2.41, C 2.41, H 2.44, Si 2.82, H 2.97", "guest_moves_Å": 3.2, "film's_largest_move_Å": 2.5, "lesser_sites_passed": 2}, {"top_eV": 3.06, "neighbours_at_the_top_Å": "C 2.32, H 2.42, H 2.44, H 2.48, H 2.53, H 2.61, C 2.72, H 2.93, Si 2.95", "next_site_eV": 2.71, "neighbours_there_Å": "C 2.33, H 2.46, H 2.51, H 2.59, H 2.60, H 2.63, H 2.68, C 2.82, H 2.87, H 2.93", "guest_moves_Å": 3.7, "film's_largest_move_Å": 2.0, "lesser_sites_passed": 1}], "film's_bonds_changed_at_the_end": {"broken": {"Si–H": 1, "Si–C": 1}, "made": {"Si–H": 1, "C–H": 1}}, "lasting_change_in_the_film_eV": 0.0}}}, "doubts": ["Some of these results are doubtful; see the notes after them."], "notes_on_the_results": {"doubts": ["In cell 3 the guest leaves the film damaged, so a lower way probably exists, which may be a collective one."]}, "run_times": ["further relaxations at one charge, in r²SCAN at the searches' cutoff, in our DFT code, 3 runs (145 atoms): 900 to 1,691 s each on 8 vCPUs (AMD EPYC).", "a stretch of the search for hops, in r²SCAN at the searches' cutoff, in our DFT code, 11 runs (145 atoms): 6 to 7,900 s each on 8 vCPUs (AMD EPYC, Intel Xeon).", "searches for saddles and their ends with a learned potential, and not DFT, 6 runs (145 atoms): 267 to 520 s each on one shared H100.", "saddles from proposed paths, in r²SCAN at the searches' cutoff, in our DFT code, 3 runs (145 atoms): 5,159 to 12,663 s each on 8 vCPUs (AMD EPYC, Intel Xeon).", "single points in r²SCAN, with the search for lower states, in our DFT code, 11 runs (144 to 145 atoms): 34 to 999 s each on 8 vCPUs (AMD EPYC, AMD EPYC 9755, Intel Xeon).", "single points in r²SCAN, then r²SCAN+rVV10, then PBEsol, with the search for lower states, in our DFT code, 8 runs (145 atoms): 97 to 173 s each on 8 vCPUs (AMD EPYC, AMD EPYC 9755, Intel Xeon).", "single points in HSE06, then DD-PBE0, with the search for lower states, in our DFT code, 2 runs (145 atoms): 25 to 29 s each on one H200.", "relaxations of the film with the guest taken out, in r²SCAN at the searches' cutoff, in our DFT code, 3 runs (144 atoms): 405 to 624 s each on 4 vCPUs (AMD EPYC, Intel Xeon).", "a stretch of the search for hops, in r²SCAN at the searches' cutoff, in our DFT code, 4 runs (145 atoms): 1,761 to 7,506 s each on 16 vCPUs (AMD EPYC, Intel Xeon, Intel Xeon 6975P-C).", "bands that could complete a lower chain, in r²SCAN at the searches' cutoff, in our DFT code (145 atoms): 96 s on one H100.", "single points in HSE06, then DD-PBE0, with the search for lower states, in our DFT code, 3 runs (145 atoms): 26 to 27 s each on one H100.", "single points in HSE06, then DD-PBE0, with the search for lower states, in our DFT code, 3 runs (145 atoms): 463 to 541 s each on 16 vCPUs (Intel Xeon 6975P-C)."]}